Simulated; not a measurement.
{"series": "The ions of RuF₄₋ₙ(OH)ₙ, in the gas", "what_changes": "the number of F ligands that OH replaces, n", "about": "These values are gathered from the members' own records, and the series may have further members that aren't given here. A pair of members is compared in the methods that have both. The methods disagree on it if two put it in opposite orders, each by more than any stated margin, and it's otherwise too close to tell if one is within that margin. Signs are counted likewise. A percentage is null where the mean size is within the margin. Agreement between methods doesn't show that they're right.", "quantities": [{"quantity": "the vertical ionisation energy, in eV", "methods_and_checks": ["Single points in PySCF, in a triple-zeta basis with diffuse functions (quadruple zeta for CCSD(T)), on ωB97X-D3(BJ) structures, with a shared spin–orbit shift and, unless the value is vertical, zero-point energy. A member may never have been made. The check that follows covers only the members that are marked as within it. On 24 measured vertical ionisation energies of transition metals' compounds (d⁰ and d¹⁰ halides and oxides, metallocenes and two carbonyls), ωB97M-V is off by a mean of 0.22 eV (2.3%), which passes the limit of 5% that was set beforehand, as do its trends."], "members": [{"member": "RuF4", "note": "CCSD(T) is unsure, since its triples move it by 1.17 eV for this value.", "ωB97M-V": 12.79, "PBE0-D3(BJ)": 12.56, "r²SCAN-D4": 11.94, "B2GP-PLYP-D3(BJ)": 12.2, "CCSD(T)": 12.56}, {"member": "RuF3(OH)", "note": "In ωB97M-V, RuF3(OH)⁺ at the neutral's structure is a mixture of spins (⟨S²⟩ is 4.24, against 3.75 for a pure quartet), and no energy is corrected for that. The singlet of RuF3(OH) lies too close to its quintet to be sure of its spin.", "ωB97M-V": 11.86, "PBE0-D3(BJ)": 11.68, "r²SCAN-D4": 11.27, "B2GP-PLYP-D3(BJ)": 12.08, "CCSD(T)": 11.86}, {"member": "Ru(OH)4", "ωB97M-V": 9.34, "PBE0-D3(BJ)": 9.0, "r²SCAN-D4": 8.59, "B2GP-PLYP-D3(BJ)": 8.9, "CCSD(T)": 9.06}], "agreement": {"margin": 0.05, "all methods": {"on_each_member's_sign": {"agree": 3, "disagree": 0}, "on_each_pair's_order": {"agree": 3, "disagree": 0}}, "PBE0-D3(BJ) against ωB97M-V": {"on_each_member's_sign": {"agree": 3, "disagree": 0}, "on_each_pair's_order": {"agree": 3, "disagree": 0}, "mean_difference": -0.25, "mean_absolute_difference_as_percent_of_the_mean_size": 2.2, "mean_absolute_difference_in_changes_between_members_as_percent_of_their_mean_size": 4.6}, "r²SCAN-D4 against ωB97M-V": {"on_each_member's_sign": {"agree": 3, "disagree": 0}, "on_each_pair's_order": {"agree": 3, "disagree": 0}, "mean_difference": -0.73, "mean_absolute_difference_as_percent_of_the_mean_size": 6.4, "mean_absolute_difference_in_changes_between_members_as_percent_of_their_mean_size": 7.5}, "B2GP-PLYP-D3(BJ) against ωB97M-V": {"on_each_member's_sign": {"agree": 3, "disagree": 0}, "on_each_pair's_order": {"agree": 3, "disagree": 0}, "mean_difference": -0.27, "mean_absolute_difference_as_percent_of_the_mean_size": 3.7, "mean_absolute_difference_in_changes_between_members_as_percent_of_their_mean_size": 23.5}, "CCSD(T) against ωB97M-V": {"on_each_member's_sign": {"agree": 3, "disagree": 0}, "on_each_pair's_order": {"agree": 3, "disagree": 0}, "mean_difference": -0.17, "mean_absolute_difference_as_percent_of_the_mean_size": 1.5, "mean_absolute_difference_in_changes_between_members_as_percent_of_their_mean_size": 8.1}}}, {"quantity": "the adiabatic ionisation energy, in eV", "methods_and_checks": ["Single points in PySCF, in a triple-zeta basis with diffuse functions (quadruple zeta for CCSD(T)), on ωB97X-D3(BJ) structures, with a shared spin–orbit shift and, unless the value is vertical, zero-point energy. A member may never have been made. Each ion has the lowest form that any start reached. Other isomers weren't searched for, and may lie lower. The check that follows covers only the members that are marked as within it. On 23 measured adiabatic ionisation energies of transition metals' compounds (small oxides, carbonyls, Cp compounds and three monofluorides), ωB97M-V is off by a mean of 0.22 eV (2.9%), which passes the limit of 5% that was set beforehand, as do its trends."], "members": [{"member": "RuF4", "note": "The methods disagree on the spin of RuF4⁺: the quartet is lower in r²SCAN-D4, by up to 0.04 eV. The relaxed RuF4⁺ is taken as the doublet in every method.", "ωB97M-V": 11.58, "PBE0-D3(BJ)": 11.61, "r²SCAN-D4": 11.4, "B2GP-PLYP-D3(BJ)": 11.53, "CCSD(T)": 11.76}, {"member": "RuF3(OH)", "note": "The singlet of RuF3(OH) lies too close to its quintet to be sure of its spin.", "ωB97M-V": 10.54, "PBE0-D3(BJ)": 10.55, "r²SCAN-D4": 10.34, "B2GP-PLYP-D3(BJ)": 10.39, "CCSD(T)": 10.61}, {"member": "Ru(OH)4", "ωB97M-V": 8.83, "PBE0-D3(BJ)": 8.52, "r²SCAN-D4": 8.21, "B2GP-PLYP-D3(BJ)": 8.45, "CCSD(T)": 8.69}], "agreement": {"margin": 0.05, "all methods": {"on_each_member's_sign": {"agree": 3, "disagree": 0}, "on_each_pair's_order": {"agree": 3, "disagree": 0}}, "PBE0-D3(BJ) against ωB97M-V": {"on_each_member's_sign": {"agree": 3, "disagree": 0}, "on_each_pair's_order": {"agree": 3, "disagree": 0}, "mean_difference": -0.09, "mean_absolute_difference_as_percent_of_the_mean_size": 1.1, "mean_absolute_difference_in_changes_between_members_as_percent_of_their_mean_size": 12.4}, "r²SCAN-D4 against ωB97M-V": {"on_each_member's_sign": {"agree": 3, "disagree": 0}, "on_each_pair's_order": {"agree": 3, "disagree": 0}, "mean_difference": -0.333, "mean_absolute_difference_as_percent_of_the_mean_size": 3.2, "mean_absolute_difference_in_changes_between_members_as_percent_of_their_mean_size": 16.0}, "B2GP-PLYP-D3(BJ) against ωB97M-V": {"on_each_member's_sign": {"agree": 3, "disagree": 0}, "on_each_pair's_order": {"agree": 3, "disagree": 0}, "mean_difference": -0.193, "mean_absolute_difference_as_percent_of_the_mean_size": 1.9, "mean_absolute_difference_in_changes_between_members_as_percent_of_their_mean_size": 12.0}, "CCSD(T) against ωB97M-V": {"on_each_member's_sign": {"agree": 3, "disagree": 0}, "on_each_pair's_order": {"agree": 3, "disagree": 0}, "mean_difference": 0.0367, "mean_absolute_difference_as_percent_of_the_mean_size": 1.3, "mean_absolute_difference_in_changes_between_members_as_percent_of_their_mean_size": 11.6}}}, {"quantity": "the adiabatic electron affinity, in eV", "methods_and_checks": ["Single points in PySCF, in a triple-zeta basis with diffuse functions (quadruple zeta for CCSD(T)), on ωB97X-D3(BJ) structures, with a shared spin–orbit shift and, unless the value is vertical, zero-point energy. A member may never have been made. Each ion has the lowest form that any start reached. Other isomers weren't searched for, and may lie lower. The check that follows covers only the members that are marked as within it. On 36 measured adiabatic electron affinities of transition metals' compounds (mostly oxides and carbonyls, with only two halides), ωB97M-V is off by a mean of 0.20 eV (9.8%), which passes the limit of 12% that was set beforehand, as do its trends."], "members": [{"member": "RuF4", "ωB97M-V": 4.58, "PBE0-D3(BJ)": 4.25, "r²SCAN-D4": 4.03, "B2GP-PLYP-D3(BJ)": 4.43, "CCSD(T)": 4.5}, {"member": "RuF3(OH)", "note": "The singlet of RuF3(OH) lies too close to its quintet to be sure of its spin.", "ωB97M-V": 4.14, "PBE0-D3(BJ)": 3.81, "r²SCAN-D4": 3.61, "B2GP-PLYP-D3(BJ)": 3.97, "CCSD(T)": 4.07}, {"member": "Ru(OH)4", "ωB97M-V": 2.57, "PBE0-D3(BJ)": 2.5, "r²SCAN-D4": 2.47, "B2GP-PLYP-D3(BJ)": 2.49, "CCSD(T)": 2.69}], "agreement": {"margin": 0.05, "all methods": {"on_each_member's_sign": {"agree": 3, "disagree": 0}, "on_each_pair's_order": {"agree": 3, "disagree": 0}}, "PBE0-D3(BJ) against ωB97M-V": {"on_each_member's_sign": {"agree": 3, "disagree": 0}, "on_each_pair's_order": {"agree": 3, "disagree": 0}, "mean_difference": -0.243, "mean_absolute_difference_as_percent_of_the_mean_size": 6.5, "mean_absolute_difference_in_changes_between_members_as_percent_of_their_mean_size": 12.9}, "r²SCAN-D4 against ωB97M-V": {"on_each_member's_sign": {"agree": 3, "disagree": 0}, "on_each_pair's_order": {"agree": 3, "disagree": 0}, "mean_difference": -0.393, "mean_absolute_difference_as_percent_of_the_mean_size": 10.5, "mean_absolute_difference_in_changes_between_members_as_percent_of_their_mean_size": 22.4}, "B2GP-PLYP-D3(BJ) against ωB97M-V": {"on_each_member's_sign": {"agree": 3, "disagree": 0}, "on_each_pair's_order": {"agree": 3, "disagree": 0}, "mean_difference": -0.133, "mean_absolute_difference_as_percent_of_the_mean_size": 3.5, "mean_absolute_difference_in_changes_between_members_as_percent_of_their_mean_size": 4.5}, "CCSD(T) against ωB97M-V": {"on_each_member's_sign": {"agree": 3, "disagree": 0}, "on_each_pair's_order": {"agree": 3, "disagree": 0}, "mean_difference": -0.01, "mean_absolute_difference_as_percent_of_the_mean_size": 2.4, "mean_absolute_difference_in_changes_between_members_as_percent_of_their_mean_size": 10.0}}}, {"quantity": "the peak of the total cross section for ionisation by electrons, in Å²", "methods_and_checks": ["The binary-encounter-Bethe (BEB) model, on PySCF's Hartree–Fock orbitals with its threshold moved to DFT's ionisation energy, or on G₀W₀'s levels from ωB97X-D3(BJ). Both have core potentials beyond Ne. On 1 measured peak cross section of a transition metal's compound, BEB on Hartree–Fock's levels is off by 0.30 Å² (2.0%), but that is too few to judge."], "members": [{"member": "RuF4", "BEB on Hartree–Fock's levels": 7.64, "BEB on G₀W₀'s levels": 9.33}, {"member": "RuF3(OH)", "note": "The singlet of RuF3(OH) lies too close to its quintet to be sure of its spin.", "BEB on Hartree–Fock's levels": 8.04, "BEB on G₀W₀'s levels": 10.3}, {"member": "Ru(OH)4", "BEB on Hartree–Fock's levels": 11.4, "BEB on G₀W₀'s levels": 14.0}], "agreement": {"BEB on G₀W₀'s levels against BEB on Hartree–Fock's levels": {"on_each_member's_sign": {"agree": 3, "disagree": 0}, "on_each_pair's_order": {"agree": 3, "disagree": 0}, "mean_difference": 2.18, "mean_absolute_difference_as_percent_of_the_mean_size": 24.2, "mean_absolute_difference_in_changes_between_members_as_percent_of_their_mean_size": 24.2}}}, {"quantity": "the mean static electronic polarisability, in Å³", "methods_and_checks": ["ωB97M-V without its VV10 term, in PySCF, with all electrons in x2c-TZVPPall and diffuse functions. The polarisability is the electronic part alone, from the dipole in small static fields. The check that follows covers only the members that are marked as within it. On 16 measured polarisabilities (of hydrides, halides, three metallocenes and OsO4), ωB97M-V is off by a mean of 0.31 Å³ (3.6%), which passes the limit of 6% that was set beforehand, as do its trends."], "members": [{"member": "RuF4", "ωB97M-V": 6.09}, {"member": "RuF3(OH)", "note": "The singlet of RuF3(OH) lies too close to its quintet to be sure of its spin.", "ωB97M-V": 7.01}, {"member": "Ru(OH)4", "ωB97M-V": 8.62}]}]}